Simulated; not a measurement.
{"series": "A molecule breaks one of a surface atom's bonds (the etchant: HCl; the proton's relay: none; the atom's end groups: F; the atom's bonds to the solid: 3; the kind of bond: one to the solid)", "what_changes": "the surface and its site, and where an atom has unlike bonds the one that breaks", "about": "These values are gathered from the members' own records, and the series may have further members that aren't given here. A pair of members is compared in the methods that have both. The methods disagree on it if two put it in opposite orders, each by more than any stated margin, and it's otherwise too close to tell if one is within that margin. Signs are counted likewise. A percentage is null where the mean size is within the margin. Agreement between methods doesn't show that they're right.", "quantities": [{"quantity": "the barrier from the lowest earlier minimum on the surface to the saddle, in eV", "methods_and_checks": [{"for": ["Ge(111), with one F on each top Ge atom; site 1; (*Ge)₃GeF; bond to *Ge (a back bond)", "β-Si₃N₄(0001) with 6.0 NH₂ and 6.0 NH per nm²; site 1; (*N)₂(*NH)SiF; bond to *N (a back bond)"], "about": "Plane-wave PAW DFT on slabs in the DFT code, with no zero-point terms. A learned potential proposed the structures, r²SCAN+rVV10 converged them, and any other method is a single point on those. Where 17 saddles from the same search were set against experiments, mostly for small molecules on silicon and metals, r²SCAN+rVV10's energy from the gas was off by 0.38 eV on average (70% of their mean size), and too low in 16. Against seven measured activation energies of eliminations from silanes, halodisilanes and germanes in the gas, r²SCAN+rVV10 with zero-point terms was off by 0.18 eV on average (8%), and missed our mark on the changes between like reactions (0.28 eV off, or about 100% of their mean size). On those molecules ωB97M-V (7%) and CCSD(T) (5%) met our marks. The highest step of one atom's removal didn't predict the measured activation energies of eight whole etches of Si and SiO₂, and missed our mark. Three of those, all by halogens or their atoms, had a stage for which no path to a stable product was found, and the other five were off by 0.8 eV on average (about 80%). RPBE has no dispersion term, so can put a state that dispersion binds, as it does a large adsorbed molecule, far too high. The methods' agreement is therefore also counted without it."}, {"for": ["Si(100)-(2×1), with one H on each dimer atom; site 1; (*Si)₂(*SiH)SiF; bond to *Si (a back bond)", "Si(100)-(2×1), with one H on each dimer atom; site 1; (*Si)₂(*SiH)SiF; bond to *SiH (a dimer bond)", "Si(111), with one H on each top Si atom; site 1; (*Si)₃SiF; bond to *Si (a back bond)", "amorphous SiO₂ with 4.1 OH per nm²; site 1; (*O)₃SiF; bond to *O (a back bond)", "amorphous SiO₂ with 4.1 OH per nm²; site 3; (*O)₃SiF; bond to *O (a back bond)", "α-cristobalite SiO₂(101) with 4.9 single silanols per nm²; site 1; (*O)₃SiF; bond to *O (a back bond)", "β-Si₃N₄(0001) with 6.0 NH₂ and 6.0 NH per nm²; site 1; (*N)₂(*NH)SiF; bond to *NH (a back bond)"], "about": "Plane-wave PAW DFT on slabs in the DFT code, with no zero-point terms. A learned potential proposed the structures, r²SCAN+rVV10 converged them, and any other method is a single point on those. Where 17 saddles from the same search were set against experiments, mostly for small molecules on silicon and metals, r²SCAN+rVV10's energy from the gas was off by 0.38 eV on average (70% of their mean size), and too low in 16. Against seven measured activation energies of eliminations from silanes, halodisilanes and germanes in the gas, r²SCAN+rVV10 with zero-point terms was off by 0.18 eV on average (8%), and missed our mark on the changes between like reactions (0.28 eV off, or about 100% of their mean size). On those molecules ωB97M-V (7%) and CCSD(T) (5%) met our marks. The highest step of one atom's removal didn't predict the measured activation energies of eight whole etches of Si and SiO₂, and missed our mark. Three of those, all by halogens or their atoms, had a stage for which no path to a stable product was found, and the other five were off by 0.8 eV on average (about 80%). RPBE has no dispersion term, so can put a state that dispersion binds, as it does a large adsorbed molecule, far too high. The methods' agreement is therefore also counted without it. A value “on a cluster” is a hybrid's on the slab, corrected to the named method on a cluster that is cut from it, and so isn't independent of that hybrid's."}], "members": [{"member": "Ge(111), with one F on each top Ge atom; site 1; (*Ge)₃GeF; bond to *Ge (a back bond)", "r²SCAN+rVV10": 1.5, "HSE06-D3(BJ)": 1.65, "rev-vdW-DF2": 1.44, "RPBE": 1.73, "ωB97M-V": 1.83}, {"member": "Si(100)-(2×1), with one H on each dimer atom; site 1; (*Si)₂(*SiH)SiF; bond to *Si (a back bond)", "note": "Its own record lists a doubt.", "r²SCAN+rVV10": 1.32, "CCSD(T) on a cluster": 1.61, "HSE06-D3(BJ)": 1.44, "rev-vdW-DF2": 1.25, "RPBE": 1.57, "ωB97M-V": 1.53}, {"member": "Si(100)-(2×1), with one H on each dimer atom; site 1; (*Si)₂(*SiH)SiF; bond to *SiH (a dimer bond)", "note": "Its own record lists a doubt.", "r²SCAN+rVV10": 1.33, "CCSD(T) on a cluster": 1.63, "HSE06-D3(BJ)": 1.47, "rev-vdW-DF2": 1.24, "RPBE": 1.52, "ωB97M-V": 1.57}, {"member": "Si(111), with one H on each top Si atom; site 1; (*Si)₃SiF; bond to *Si (a back bond)", "r²SCAN+rVV10": 1.74, "CCSD(T) on a cluster": 2.08, "HSE06-D3(BJ)": 1.91, "rev-vdW-DF2": 1.68, "RPBE": 2.07, "ωB97M-V": 1.99}, {"member": "amorphous SiO₂ with 4.1 OH per nm²; site 1; (*O)₃SiF; bond to *O (a back bond)", "note": "Its own record lists a doubt. It counts from a form of the surface 0.24 eV below the prepared one.", "r²SCAN+rVV10": 1.32, "CCSD(T) on a cluster": 1.47, "HSE06-D3(BJ)": 1.33, "rev-vdW-DF2": 1.27, "RPBE": 1.41, "ωB97M-V": 1.34}, {"member": "amorphous SiO₂ with 4.1 OH per nm²; site 3; (*O)₃SiF; bond to *O (a back bond)", "note": "Its own record lists a doubt.", "r²SCAN+rVV10": 1.45, "CCSD(T) on a cluster": 1.62, "HSE06-D3(BJ)": 1.44, "rev-vdW-DF2": 1.4, "RPBE": 1.46, "ωB97M-V": 1.48}, {"member": "α-cristobalite SiO₂(101) with 4.9 single silanols per nm²; site 1; (*O)₃SiF; bond to *O (a back bond)", "r²SCAN+rVV10": 1.57, "CCSD(T) on a cluster": 1.74, "HSE06-D3(BJ)": 1.58, "rev-vdW-DF2": 1.55, "RPBE": 1.62, "ωB97M-V": 1.6}, {"member": "β-Si₃N₄(0001) with 6.0 NH₂ and 6.0 NH per nm²; site 1; (*N)₂(*NH)SiF; bond to *N (a back bond)", "note": "Its own record lists a doubt. Its path starts with one bond already parted, for which no saddle was located. In its adsorbed complex a proton is shared or has passed to a base.", "r²SCAN+rVV10": 2.61, "HSE06-D3(BJ)": 2.7, "rev-vdW-DF2": 2.52, "RPBE": 2.6, "ωB97M-V": 2.57}, {"member": "β-Si₃N₄(0001) with 6.0 NH₂ and 6.0 NH per nm²; site 1; (*N)₂(*NH)SiF; bond to *NH (a back bond)", "note": "No stable product was found. The bond may stay as a dative one, so this is an addition across it. In its adsorbed complex a proton is shared or has passed to a base."}], "agreement": {"margin": 0.03, "all methods but RPBE and CCSD(T) on a cluster": {"on_each_member's_sign": {"agree": 8, "disagree": 0}, "on_each_pair's_order": {"agree": 21, "disagree": 3, "too_close_to_tell": 4}}, "all methods": {"on_each_member's_sign": {"agree": 8, "disagree": 0}, "on_each_pair's_order": {"agree": 21, "disagree": 4, "too_close_to_tell": 3}}, "HSE06-D3(BJ) against r²SCAN+rVV10": {"on_each_member's_sign": {"agree": 8, "disagree": 0}, "on_each_pair's_order": {"agree": 22, "disagree": 1, "too_close_to_tell": 5}, "mean_difference": 0.085, "mean_absolute_difference_as_percent_of_the_mean_size": 5.5, "mean_absolute_difference_in_changes_between_members_as_percent_of_their_mean_size": 20.0}, "rev-vdW-DF2 against r²SCAN+rVV10": {"on_each_member's_sign": {"agree": 8, "disagree": 0}, "on_each_pair's_order": {"agree": 25, "disagree": 0, "too_close_to_tell": 3}, "mean_difference": -0.0613, "mean_absolute_difference_as_percent_of_the_mean_size": 3.8, "mean_absolute_difference_in_changes_between_members_as_percent_of_their_mean_size": 6.3}, "ωB97M-V against r²SCAN+rVV10": {"on_each_member's_sign": {"agree": 8, "disagree": 0}, "on_each_pair's_order": {"agree": 21, "disagree": 3, "too_close_to_tell": 4}, "mean_difference": 0.134, "mean_absolute_difference_as_percent_of_the_mean_size": 9.0, "mean_absolute_difference_in_changes_between_members_as_percent_of_their_mean_size": 38.2}, "RPBE against r²SCAN+rVV10": {"on_each_member's_sign": {"agree": 8, "disagree": 0}, "on_each_pair's_order": {"agree": 22, "disagree": 3, "too_close_to_tell": 3}, "mean_difference": 0.142, "mean_absolute_difference_as_percent_of_the_mean_size": 9.0, "mean_absolute_difference_in_changes_between_members_as_percent_of_their_mean_size": 35.5}, "CCSD(T) on a cluster against r²SCAN+rVV10": {"on_each_member's_sign": {"agree": 6, "disagree": 0}, "on_each_pair's_order": {"agree": 10, "disagree": 0, "too_close_to_tell": 5}, "mean_difference": 0.237, "mean_absolute_difference_as_percent_of_the_mean_size": 16.3, "mean_absolute_difference_in_changes_between_members_as_percent_of_their_mean_size": 49.2}}}, {"quantity": "the largest rise on the whole way from the reactants to the products, any desorption included, in eV", "methods_and_checks": [{"for": ["Ge(111), with one F on each top Ge atom; site 1; (*Ge)₃GeF; bond to *Ge (a back bond)", "β-Si₃N₄(0001) with 6.0 NH₂ and 6.0 NH per nm²; site 1; (*N)₂(*NH)SiF; bond to *N (a back bond)"], "about": "Plane-wave PAW DFT on slabs in the DFT code, with no zero-point terms. A learned potential proposed the structures, r²SCAN+rVV10 converged them, and any other method is a single point on those. Where 17 saddles from the same search were set against experiments, mostly for small molecules on silicon and metals, r²SCAN+rVV10's energy from the gas was off by 0.38 eV on average (70% of their mean size), and too low in 16. Against seven measured activation energies of eliminations from silanes, halodisilanes and germanes in the gas, r²SCAN+rVV10 with zero-point terms was off by 0.18 eV on average (8%), and missed our mark on the changes between like reactions (0.28 eV off, or about 100% of their mean size). On those molecules ωB97M-V (7%) and CCSD(T) (5%) met our marks. The highest step of one atom's removal didn't predict the measured activation energies of eight whole etches of Si and SiO₂, and missed our mark. Three of those, all by halogens or their atoms, had a stage for which no path to a stable product was found, and the other five were off by 0.8 eV on average (about 80%). RPBE has no dispersion term, so can put a state that dispersion binds, as it does a large adsorbed molecule, far too high. The methods' agreement is therefore also counted without it."}, {"for": ["Si(100)-(2×1), with one H on each dimer atom; site 1; (*Si)₂(*SiH)SiF; bond to *Si (a back bond)", "Si(100)-(2×1), with one H on each dimer atom; site 1; (*Si)₂(*SiH)SiF; bond to *SiH (a dimer bond)", "Si(111), with one H on each top Si atom; site 1; (*Si)₃SiF; bond to *Si (a back bond)", "amorphous SiO₂ with 4.1 OH per nm²; site 1; (*O)₃SiF; bond to *O (a back bond)", "amorphous SiO₂ with 4.1 OH per nm²; site 3; (*O)₃SiF; bond to *O (a back bond)", "α-cristobalite SiO₂(101) with 4.9 single silanols per nm²; site 1; (*O)₃SiF; bond to *O (a back bond)", "β-Si₃N₄(0001) with 6.0 NH₂ and 6.0 NH per nm²; site 1; (*N)₂(*NH)SiF; bond to *NH (a back bond)"], "about": "Plane-wave PAW DFT on slabs in the DFT code, with no zero-point terms. A learned potential proposed the structures, r²SCAN+rVV10 converged them, and any other method is a single point on those. Where 17 saddles from the same search were set against experiments, mostly for small molecules on silicon and metals, r²SCAN+rVV10's energy from the gas was off by 0.38 eV on average (70% of their mean size), and too low in 16. Against seven measured activation energies of eliminations from silanes, halodisilanes and germanes in the gas, r²SCAN+rVV10 with zero-point terms was off by 0.18 eV on average (8%), and missed our mark on the changes between like reactions (0.28 eV off, or about 100% of their mean size). On those molecules ωB97M-V (7%) and CCSD(T) (5%) met our marks. The highest step of one atom's removal didn't predict the measured activation energies of eight whole etches of Si and SiO₂, and missed our mark. Three of those, all by halogens or their atoms, had a stage for which no path to a stable product was found, and the other five were off by 0.8 eV on average (about 80%). RPBE has no dispersion term, so can put a state that dispersion binds, as it does a large adsorbed molecule, far too high. The methods' agreement is therefore also counted without it. A value “on a cluster” is a hybrid's on the slab, corrected to the named method on a cluster that is cut from it, and so isn't independent of that hybrid's."}], "members": [{"member": "Ge(111), with one F on each top Ge atom; site 1; (*Ge)₃GeF; bond to *Ge (a back bond)", "r²SCAN+rVV10": 1.5, "HSE06-D3(BJ)": 1.65, "rev-vdW-DF2": 1.44, "RPBE": 1.96, "ωB97M-V": 1.83}, {"member": "Si(100)-(2×1), with one H on each dimer atom; site 1; (*Si)₂(*SiH)SiF; bond to *Si (a back bond)", "note": "Its own record lists a doubt.", "r²SCAN+rVV10": 1.32, "CCSD(T) on a cluster": 1.61, "HSE06-D3(BJ)": 1.44, "rev-vdW-DF2": 1.25, "RPBE": 1.67, "ωB97M-V": 1.53}, {"member": "Si(100)-(2×1), with one H on each dimer atom; site 1; (*Si)₂(*SiH)SiF; bond to *SiH (a dimer bond)", "note": "Its own record lists a doubt.", "r²SCAN+rVV10": 1.33, "CCSD(T) on a cluster": 1.63, "HSE06-D3(BJ)": 1.47, "rev-vdW-DF2": 1.24, "RPBE": 1.55, "ωB97M-V": 1.57}, {"member": "Si(111), with one H on each top Si atom; site 1; (*Si)₃SiF; bond to *Si (a back bond)", "r²SCAN+rVV10": 1.74, "CCSD(T) on a cluster": 2.08, "HSE06-D3(BJ)": 1.91, "rev-vdW-DF2": 1.68, "RPBE": 2.07, "ωB97M-V": 1.99}, {"member": "amorphous SiO₂ with 4.1 OH per nm²; site 1; (*O)₃SiF; bond to *O (a back bond)", "note": "Its own record lists a doubt. It counts from a form of the surface 0.24 eV below the prepared one.", "r²SCAN+rVV10": 1.32, "CCSD(T) on a cluster": 1.47, "HSE06-D3(BJ)": 1.33, "rev-vdW-DF2": 1.27, "RPBE": 1.41, "ωB97M-V": 1.34}, {"member": "amorphous SiO₂ with 4.1 OH per nm²; site 3; (*O)₃SiF; bond to *O (a back bond)", "note": "Its own record lists a doubt.", "r²SCAN+rVV10": 1.45, "CCSD(T) on a cluster": 1.62, "HSE06-D3(BJ)": 1.44, "rev-vdW-DF2": 1.4, "RPBE": 1.46, "ωB97M-V": 1.48}, {"member": "α-cristobalite SiO₂(101) with 4.9 single silanols per nm²; site 1; (*O)₃SiF; bond to *O (a back bond)", "r²SCAN+rVV10": 1.57, "CCSD(T) on a cluster": 1.74, "HSE06-D3(BJ)": 1.58, "rev-vdW-DF2": 1.55, "RPBE": 1.62, "ωB97M-V": 1.6}, {"member": "β-Si₃N₄(0001) with 6.0 NH₂ and 6.0 NH per nm²; site 1; (*N)₂(*NH)SiF; bond to *N (a back bond)", "note": "Its own record lists a doubt. Its path starts with one bond already parted, for which no saddle was located. In its adsorbed complex a proton is shared or has passed to a base.", "r²SCAN+rVV10": 2.61, "HSE06-D3(BJ)": 2.7, "rev-vdW-DF2": 2.52, "RPBE": 2.6, "ωB97M-V": 2.57}, {"member": "β-Si₃N₄(0001) with 6.0 NH₂ and 6.0 NH per nm²; site 1; (*N)₂(*NH)SiF; bond to *NH (a back bond)", "note": "No stable product was found. The bond may stay as a dative one, so this is an addition across it. In its adsorbed complex a proton is shared or has passed to a base."}], "agreement": {"margin": 0.03, "all methods but RPBE and CCSD(T) on a cluster": {"on_each_member's_sign": {"agree": 8, "disagree": 0}, "on_each_pair's_order": {"agree": 21, "disagree": 3, "too_close_to_tell": 4}}, "all methods": {"on_each_member's_sign": {"agree": 8, "disagree": 0}, "on_each_pair's_order": {"agree": 20, "disagree": 5, "too_close_to_tell": 3}}, "HSE06-D3(BJ) against r²SCAN+rVV10": {"on_each_member's_sign": {"agree": 8, "disagree": 0}, "on_each_pair's_order": {"agree": 22, "disagree": 1, "too_close_to_tell": 5}, "mean_difference": 0.085, "mean_absolute_difference_as_percent_of_the_mean_size": 5.5, "mean_absolute_difference_in_changes_between_members_as_percent_of_their_mean_size": 20.0}, "rev-vdW-DF2 against r²SCAN+rVV10": {"on_each_member's_sign": {"agree": 8, "disagree": 0}, "on_each_pair's_order": {"agree": 25, "disagree": 0, "too_close_to_tell": 3}, "mean_difference": -0.0613, "mean_absolute_difference_as_percent_of_the_mean_size": 3.8, "mean_absolute_difference_in_changes_between_members_as_percent_of_their_mean_size": 6.3}, "ωB97M-V against r²SCAN+rVV10": {"on_each_member's_sign": {"agree": 8, "disagree": 0}, "on_each_pair's_order": {"agree": 21, "disagree": 3, "too_close_to_tell": 4}, "mean_difference": 0.134, "mean_absolute_difference_as_percent_of_the_mean_size": 9.0, "mean_absolute_difference_in_changes_between_members_as_percent_of_their_mean_size": 38.2}, "RPBE against r²SCAN+rVV10": {"on_each_member's_sign": {"agree": 8, "disagree": 0}, "on_each_pair's_order": {"agree": 21, "disagree": 4, "too_close_to_tell": 3}, "mean_difference": 0.187, "mean_absolute_difference_as_percent_of_the_mean_size": 11.8, "mean_absolute_difference_in_changes_between_members_as_percent_of_their_mean_size": 50.1}, "CCSD(T) on a cluster against r²SCAN+rVV10": {"on_each_member's_sign": {"agree": 6, "disagree": 0}, "on_each_pair's_order": {"agree": 10, "disagree": 0, "too_close_to_tell": 5}, "mean_difference": 0.237, "mean_absolute_difference_as_percent_of_the_mean_size": 16.3, "mean_absolute_difference_in_changes_between_members_as_percent_of_their_mean_size": 49.2}}}, {"quantity": "the saddle's energy from the gas, in eV", "methods_and_checks": [{"for": ["Ge(111), with one F on each top Ge atom; site 1; (*Ge)₃GeF; bond to *Ge (a back bond)", "β-Si₃N₄(0001) with 6.0 NH₂ and 6.0 NH per nm²; site 1; (*N)₂(*NH)SiF; bond to *N (a back bond)"], "about": "Plane-wave PAW DFT on slabs in the DFT code, with no zero-point terms. A learned potential proposed the structures, r²SCAN+rVV10 converged them, and any other method is a single point on those. Where 17 saddles from the same search were set against experiments, mostly for small molecules on silicon and metals, r²SCAN+rVV10's energy from the gas was off by 0.38 eV on average (70% of their mean size), and too low in 16. Against seven measured activation energies of eliminations from silanes, halodisilanes and germanes in the gas, r²SCAN+rVV10 with zero-point terms was off by 0.18 eV on average (8%), and missed our mark on the changes between like reactions (0.28 eV off, or about 100% of their mean size). On those molecules ωB97M-V (7%) and CCSD(T) (5%) met our marks. The highest step of one atom's removal didn't predict the measured activation energies of eight whole etches of Si and SiO₂, and missed our mark. Three of those, all by halogens or their atoms, had a stage for which no path to a stable product was found, and the other five were off by 0.8 eV on average (about 80%). RPBE has no dispersion term, so can put a state that dispersion binds, as it does a large adsorbed molecule, far too high. The methods' agreement is therefore also counted without it."}, {"for": ["Si(100)-(2×1), with one H on each dimer atom; site 1; (*Si)₂(*SiH)SiF; bond to *Si (a back bond)", "Si(100)-(2×1), with one H on each dimer atom; site 1; (*Si)₂(*SiH)SiF; bond to *SiH (a dimer bond)", "Si(111), with one H on each top Si atom; site 1; (*Si)₃SiF; bond to *Si (a back bond)", "amorphous SiO₂ with 4.1 OH per nm²; site 1; (*O)₃SiF; bond to *O (a back bond)", "amorphous SiO₂ with 4.1 OH per nm²; site 3; (*O)₃SiF; bond to *O (a back bond)", "α-cristobalite SiO₂(101) with 4.9 single silanols per nm²; site 1; (*O)₃SiF; bond to *O (a back bond)", "β-Si₃N₄(0001) with 6.0 NH₂ and 6.0 NH per nm²; site 1; (*N)₂(*NH)SiF; bond to *NH (a back bond)"], "about": "Plane-wave PAW DFT on slabs in the DFT code, with no zero-point terms. A learned potential proposed the structures, r²SCAN+rVV10 converged them, and any other method is a single point on those. Where 17 saddles from the same search were set against experiments, mostly for small molecules on silicon and metals, r²SCAN+rVV10's energy from the gas was off by 0.38 eV on average (70% of their mean size), and too low in 16. Against seven measured activation energies of eliminations from silanes, halodisilanes and germanes in the gas, r²SCAN+rVV10 with zero-point terms was off by 0.18 eV on average (8%), and missed our mark on the changes between like reactions (0.28 eV off, or about 100% of their mean size). On those molecules ωB97M-V (7%) and CCSD(T) (5%) met our marks. The highest step of one atom's removal didn't predict the measured activation energies of eight whole etches of Si and SiO₂, and missed our mark. Three of those, all by halogens or their atoms, had a stage for which no path to a stable product was found, and the other five were off by 0.8 eV on average (about 80%). RPBE has no dispersion term, so can put a state that dispersion binds, as it does a large adsorbed molecule, far too high. The methods' agreement is therefore also counted without it. A value “on a cluster” is a hybrid's on the slab, corrected to the named method on a cluster that is cut from it, and so isn't independent of that hybrid's."}], "members": [{"member": "Ge(111), with one F on each top Ge atom; site 1; (*Ge)₃GeF; bond to *Ge (a back bond)", "r²SCAN+rVV10": 1.33, "HSE06-D3(BJ)": 1.53, "rev-vdW-DF2": 1.32, "RPBE": 1.96, "ωB97M-V": 1.67}, {"member": "Si(100)-(2×1), with one H on each dimer atom; site 1; (*Si)₂(*SiH)SiF; bond to *Si (a back bond)", "note": "Its own record lists a doubt.", "r²SCAN+rVV10": 1.06, "CCSD(T) on a cluster": 1.33, "HSE06-D3(BJ)": 1.14, "rev-vdW-DF2": 1.0, "RPBE": 1.67, "ωB97M-V": 1.24}, {"member": "Si(100)-(2×1), with one H on each dimer atom; site 1; (*Si)₂(*SiH)SiF; bond to *SiH (a dimer bond)", "note": "Its own record lists a doubt.", "r²SCAN+rVV10": 1.1, "CCSD(T) on a cluster": 1.4, "HSE06-D3(BJ)": 1.22, "rev-vdW-DF2": 1.03, "RPBE": 1.55, "ωB97M-V": 1.33}, {"member": "Si(111), with one H on each top Si atom; site 1; (*Si)₃SiF; bond to *Si (a back bond)", "r²SCAN+rVV10": 1.54, "CCSD(T) on a cluster": 1.87, "HSE06-D3(BJ)": 1.66, "rev-vdW-DF2": 1.47, "RPBE": 2.04, "ωB97M-V": 1.78}, {"member": "amorphous SiO₂ with 4.1 OH per nm²; site 1; (*O)₃SiF; bond to *O (a back bond)", "note": "Its own record lists a doubt. It counts from a form of the surface 0.24 eV below the prepared one.", "r²SCAN+rVV10": 0.98, "CCSD(T) on a cluster": 1.21, "HSE06-D3(BJ)": 1.0, "rev-vdW-DF2": 0.98, "RPBE": 1.41, "ωB97M-V": 1.08}, {"member": "amorphous SiO₂ with 4.1 OH per nm²; site 3; (*O)₃SiF; bond to *O (a back bond)", "note": "Its own record lists a doubt.", "r²SCAN+rVV10": 0.96, "CCSD(T) on a cluster": 1.19, "HSE06-D3(BJ)": 0.98, "rev-vdW-DF2": 0.97, "RPBE": 1.34, "ωB97M-V": 1.05}, {"member": "α-cristobalite SiO₂(101) with 4.9 single silanols per nm²; site 1; (*O)₃SiF; bond to *O (a back bond)", "r²SCAN+rVV10": 1.09, "CCSD(T) on a cluster": 1.31, "HSE06-D3(BJ)": 1.09, "rev-vdW-DF2": 1.09, "RPBE": 1.45, "ωB97M-V": 1.16}, {"member": "β-Si₃N₄(0001) with 6.0 NH₂ and 6.0 NH per nm²; site 1; (*N)₂(*NH)SiF; bond to *N (a back bond)", "note": "Its own record lists a doubt. Its path starts with one bond already parted, for which no saddle was located. In its adsorbed complex a proton is shared or has passed to a base.", "r²SCAN+rVV10": 1.5, "HSE06-D3(BJ)": 1.57, "rev-vdW-DF2": 1.52, "RPBE": 2.08, "ωB97M-V": 1.57}, {"member": "β-Si₃N₄(0001) with 6.0 NH₂ and 6.0 NH per nm²; site 1; (*N)₂(*NH)SiF; bond to *NH (a back bond)", "note": "No stable product was found. The bond may stay as a dative one, so this is an addition across it. In its adsorbed complex a proton is shared or has passed to a base."}], "agreement": {"margin": 0.03, "all methods but RPBE and CCSD(T) on a cluster": {"on_each_member's_sign": {"agree": 8, "disagree": 0}, "on_each_pair's_order": {"agree": 20, "disagree": 4, "too_close_to_tell": 4}}, "all methods": {"on_each_member's_sign": {"agree": 8, "disagree": 0}, "on_each_pair's_order": {"agree": 20, "disagree": 5, "too_close_to_tell": 3}}, "HSE06-D3(BJ) against r²SCAN+rVV10": {"on_each_member's_sign": {"agree": 8, "disagree": 0}, "on_each_pair's_order": {"agree": 25, "disagree": 0, "too_close_to_tell": 3}, "mean_difference": 0.0787, "mean_absolute_difference_as_percent_of_the_mean_size": 6.6, "mean_absolute_difference_in_changes_between_members_as_percent_of_their_mean_size": 29.5}, "rev-vdW-DF2 against r²SCAN+rVV10": {"on_each_member's_sign": {"agree": 8, "disagree": 0}, "on_each_pair's_order": {"agree": 21, "disagree": 1, "too_close_to_tell": 6}, "mean_difference": -0.0225, "mean_absolute_difference_as_percent_of_the_mean_size": 2.5, "mean_absolute_difference_in_changes_between_members_as_percent_of_their_mean_size": 16.3}, "ωB97M-V against r²SCAN+rVV10": {"on_each_member's_sign": {"agree": 8, "disagree": 0}, "on_each_pair's_order": {"agree": 24, "disagree": 1, "too_close_to_tell": 3}, "mean_difference": 0.165, "mean_absolute_difference_as_percent_of_the_mean_size": 13.8, "mean_absolute_difference_in_changes_between_members_as_percent_of_their_mean_size": 43.3}, "RPBE against r²SCAN+rVV10": {"on_each_member's_sign": {"agree": 8, "disagree": 0}, "on_each_pair's_order": {"agree": 23, "disagree": 2, "too_close_to_tell": 3}, "mean_difference": 0.492, "mean_absolute_difference_as_percent_of_the_mean_size": 41.2, "mean_absolute_difference_in_changes_between_members_as_percent_of_their_mean_size": 47.3}, "CCSD(T) on a cluster against r²SCAN+rVV10": {"on_each_member's_sign": {"agree": 6, "disagree": 0}, "on_each_pair's_order": {"agree": 12, "disagree": 0, "too_close_to_tell": 3}, "mean_difference": 0.263, "mean_absolute_difference_as_percent_of_the_mean_size": 23.5, "mean_absolute_difference_in_changes_between_members_as_percent_of_their_mean_size": 24.3}}}, {"quantity": "the adsorption energy, in eV", "methods_and_checks": [{"for": ["Ge(111), with one F on each top Ge atom; site 1; (*Ge)₃GeF; bond to *Ge (a back bond)", "β-Si₃N₄(0001) with 6.0 NH₂ and 6.0 NH per nm²; site 1; (*N)₂(*NH)SiF; bond to *N (a back bond)"], "about": "Plane-wave PAW DFT on slabs in the DFT code, with no zero-point terms. A learned potential proposed the structures, r²SCAN+rVV10 converged them, and any other method is a single point on those. Where 17 saddles from the same search were set against experiments, mostly for small molecules on silicon and metals, r²SCAN+rVV10's energy from the gas was off by 0.38 eV on average (70% of their mean size), and too low in 16. Against seven measured activation energies of eliminations from silanes, halodisilanes and germanes in the gas, r²SCAN+rVV10 with zero-point terms was off by 0.18 eV on average (8%), and missed our mark on the changes between like reactions (0.28 eV off, or about 100% of their mean size). On those molecules ωB97M-V (7%) and CCSD(T) (5%) met our marks. The highest step of one atom's removal didn't predict the measured activation energies of eight whole etches of Si and SiO₂, and missed our mark. Three of those, all by halogens or their atoms, had a stage for which no path to a stable product was found, and the other five were off by 0.8 eV on average (about 80%). RPBE has no dispersion term, so can put a state that dispersion binds, as it does a large adsorbed molecule, far too high. The methods' agreement is therefore also counted without it."}, {"for": ["Si(100)-(2×1), with one H on each dimer atom; site 1; (*Si)₂(*SiH)SiF; bond to *Si (a back bond)", "Si(100)-(2×1), with one H on each dimer atom; site 1; (*Si)₂(*SiH)SiF; bond to *SiH (a dimer bond)", "Si(111), with one H on each top Si atom; site 1; (*Si)₃SiF; bond to *Si (a back bond)", "amorphous SiO₂ with 4.1 OH per nm²; site 1; (*O)₃SiF; bond to *O (a back bond)", "amorphous SiO₂ with 4.1 OH per nm²; site 3; (*O)₃SiF; bond to *O (a back bond)", "α-cristobalite SiO₂(101) with 4.9 single silanols per nm²; site 1; (*O)₃SiF; bond to *O (a back bond)", "β-Si₃N₄(0001) with 6.0 NH₂ and 6.0 NH per nm²; site 1; (*N)₂(*NH)SiF; bond to *NH (a back bond)"], "about": "Plane-wave PAW DFT on slabs in the DFT code, with no zero-point terms. A learned potential proposed the structures, r²SCAN+rVV10 converged them, and any other method is a single point on those. Where 17 saddles from the same search were set against experiments, mostly for small molecules on silicon and metals, r²SCAN+rVV10's energy from the gas was off by 0.38 eV on average (70% of their mean size), and too low in 16. Against seven measured activation energies of eliminations from silanes, halodisilanes and germanes in the gas, r²SCAN+rVV10 with zero-point terms was off by 0.18 eV on average (8%), and missed our mark on the changes between like reactions (0.28 eV off, or about 100% of their mean size). On those molecules ωB97M-V (7%) and CCSD(T) (5%) met our marks. The highest step of one atom's removal didn't predict the measured activation energies of eight whole etches of Si and SiO₂, and missed our mark. Three of those, all by halogens or their atoms, had a stage for which no path to a stable product was found, and the other five were off by 0.8 eV on average (about 80%). RPBE has no dispersion term, so can put a state that dispersion binds, as it does a large adsorbed molecule, far too high. The methods' agreement is therefore also counted without it. A value “on a cluster” is a hybrid's on the slab, corrected to the named method on a cluster that is cut from it, and so isn't independent of that hybrid's."}], "members": [{"member": "Ge(111), with one F on each top Ge atom; site 1; (*Ge)₃GeF; bond to *Ge (a back bond)", "r²SCAN+rVV10": -0.17, "HSE06-D3(BJ)": -0.13, "rev-vdW-DF2": -0.12, "ωB97M-V": -0.16}, {"member": "Si(100)-(2×1), with one H on each dimer atom; site 1; (*Si)₂(*SiH)SiF; bond to *Si (a back bond)", "note": "Its own record lists a doubt.", "r²SCAN+rVV10": -0.26, "CCSD(T) on a cluster": -0.28, "HSE06-D3(BJ)": -0.3, "RPBE": 0.1, "ωB97M-V": -0.29}, {"member": "Si(100)-(2×1), with one H on each dimer atom; site 1; (*Si)₂(*SiH)SiF; bond to *SiH (a dimer bond)", "note": "Its own record lists a doubt.", "rev-vdW-DF2": -0.22, "RPBE": 0.03}, {"member": "Si(111), with one H on each top Si atom; site 1; (*Si)₃SiF; bond to *Si (a back bond)", "r²SCAN+rVV10": -0.21, "CCSD(T) on a cluster": -0.21, "rev-vdW-DF2": -0.21, "RPBE": -0.03, "ωB97M-V": -0.21}, {"member": "amorphous SiO₂ with 4.1 OH per nm²; site 1; (*O)₃SiF; bond to *O (a back bond)", "note": "Its own record lists a doubt. It counts from a form of the surface 0.24 eV below the prepared one.", "CCSD(T) on a cluster": -0.26, "HSE06-D3(BJ)": -0.33, "rev-vdW-DF2": -0.29, "RPBE": 0.0, "ωB97M-V": -0.27}, {"member": "amorphous SiO₂ with 4.1 OH per nm²; site 3; (*O)₃SiF; bond to *O (a back bond)", "note": "Its own record lists a doubt.", "CCSD(T) on a cluster": -0.42, "HSE06-D3(BJ)": -0.46, "rev-vdW-DF2": -0.43, "RPBE": -0.11, "ωB97M-V": -0.43}, {"member": "α-cristobalite SiO₂(101) with 4.9 single silanols per nm²; site 1; (*O)₃SiF; bond to *O (a back bond)", "CCSD(T) on a cluster": -0.43, "rev-vdW-DF2": -0.46, "RPBE": -0.17, "ωB97M-V": -0.43}, {"member": "β-Si₃N₄(0001) with 6.0 NH₂ and 6.0 NH per nm²; site 1; (*N)₂(*NH)SiF; bond to *N (a back bond)", "note": "Its own record lists a doubt. Its path starts with one bond already parted, for which no saddle was located. In its adsorbed complex a proton is shared or has passed to a base.", "r²SCAN+rVV10": -1.11, "HSE06-D3(BJ)": -1.13, "rev-vdW-DF2": -1.0, "RPBE": -0.52, "ωB97M-V": -1.0}, {"member": "β-Si₃N₄(0001) with 6.0 NH₂ and 6.0 NH per nm²; site 1; (*N)₂(*NH)SiF; bond to *NH (a back bond)", "note": "Its own record lists a doubt. The bond may stay as a dative one, so this is an addition across it. In its adsorbed complex a proton is shared or has passed to a base.", "r²SCAN+rVV10": -1.11, "CCSD(T) on a cluster": -0.93, "HSE06-D3(BJ)": -1.13, "rev-vdW-DF2": -1.0, "RPBE": -0.52, "ωB97M-V": -1.0}]}, {"quantity": "the reaction energy, in eV", "methods_and_checks": [{"for": ["Ge(111), with one F on each top Ge atom; site 1; (*Ge)₃GeF; bond to *Ge (a back bond)", "β-Si₃N₄(0001) with 6.0 NH₂ and 6.0 NH per nm²; site 1; (*N)₂(*NH)SiF; bond to *N (a back bond)"], "about": "Plane-wave PAW DFT on slabs in the DFT code, with no zero-point terms. A learned potential proposed the structures, r²SCAN+rVV10 converged them, and any other method is a single point on those. Where 17 saddles from the same search were set against experiments, mostly for small molecules on silicon and metals, r²SCAN+rVV10's energy from the gas was off by 0.38 eV on average (70% of their mean size), and too low in 16. Against seven measured activation energies of eliminations from silanes, halodisilanes and germanes in the gas, r²SCAN+rVV10 with zero-point terms was off by 0.18 eV on average (8%), and missed our mark on the changes between like reactions (0.28 eV off, or about 100% of their mean size). On those molecules ωB97M-V (7%) and CCSD(T) (5%) met our marks. The highest step of one atom's removal didn't predict the measured activation energies of eight whole etches of Si and SiO₂, and missed our mark. Three of those, all by halogens or their atoms, had a stage for which no path to a stable product was found, and the other five were off by 0.8 eV on average (about 80%). RPBE has no dispersion term, so can put a state that dispersion binds, as it does a large adsorbed molecule, far too high. The methods' agreement is therefore also counted without it."}, {"for": ["Si(100)-(2×1), with one H on each dimer atom; site 1; (*Si)₂(*SiH)SiF; bond to *Si (a back bond)", "Si(100)-(2×1), with one H on each dimer atom; site 1; (*Si)₂(*SiH)SiF; bond to *SiH (a dimer bond)", "Si(111), with one H on each top Si atom; site 1; (*Si)₃SiF; bond to *Si (a back bond)", "amorphous SiO₂ with 4.1 OH per nm²; site 1; (*O)₃SiF; bond to *O (a back bond)", "amorphous SiO₂ with 4.1 OH per nm²; site 3; (*O)₃SiF; bond to *O (a back bond)", "α-cristobalite SiO₂(101) with 4.9 single silanols per nm²; site 1; (*O)₃SiF; bond to *O (a back bond)"], "about": "Plane-wave PAW DFT on slabs in the DFT code, with no zero-point terms. A learned potential proposed the structures, r²SCAN+rVV10 converged them, and any other method is a single point on those. Where 17 saddles from the same search were set against experiments, mostly for small molecules on silicon and metals, r²SCAN+rVV10's energy from the gas was off by 0.38 eV on average (70% of their mean size), and too low in 16. Against seven measured activation energies of eliminations from silanes, halodisilanes and germanes in the gas, r²SCAN+rVV10 with zero-point terms was off by 0.18 eV on average (8%), and missed our mark on the changes between like reactions (0.28 eV off, or about 100% of their mean size). On those molecules ωB97M-V (7%) and CCSD(T) (5%) met our marks. The highest step of one atom's removal didn't predict the measured activation energies of eight whole etches of Si and SiO₂, and missed our mark. Three of those, all by halogens or their atoms, had a stage for which no path to a stable product was found, and the other five were off by 0.8 eV on average (about 80%). RPBE has no dispersion term, so can put a state that dispersion binds, as it does a large adsorbed molecule, far too high. The methods' agreement is therefore also counted without it. A value “on a cluster” is a hybrid's on the slab, corrected to the named method on a cluster that is cut from it, and so isn't independent of that hybrid's."}], "members": [{"member": "Ge(111), with one F on each top Ge atom; site 1; (*Ge)₃GeF; bond to *Ge (a back bond)", "r²SCAN+rVV10": 0.2, "HSE06-D3(BJ)": 0.34, "rev-vdW-DF2": 0.34, "RPBE": 0.93}, {"member": "Si(100)-(2×1), with one H on each dimer atom; site 1; (*Si)₂(*SiH)SiF; bond to *Si (a back bond)", "note": "Its own record lists a doubt.", "r²SCAN+rVV10": -0.46, "CCSD(T) on a cluster": -0.39, "HSE06-D3(BJ)": -0.38, "rev-vdW-DF2": -0.39, "RPBE": 0.1, "ωB97M-V": -0.51}, {"member": "Si(100)-(2×1), with one H on each dimer atom; site 1; (*Si)₂(*SiH)SiF; bond to *SiH (a dimer bond)", "note": "Its own record lists a doubt.", "r²SCAN+rVV10": -1.12, "CCSD(T) on a cluster": -1.14, "HSE06-D3(BJ)": -1.06, "rev-vdW-DF2": -1.02, "RPBE": -0.44, "ωB97M-V": -1.22}, {"member": "Si(111), with one H on each top Si atom; site 1; (*Si)₃SiF; bond to *Si (a back bond)", "r²SCAN+rVV10": -0.19, "CCSD(T) on a cluster": -0.14, "HSE06-D3(BJ)": -0.14, "rev-vdW-DF2": -0.13, "RPBE": 0.46, "ωB97M-V": -0.28}, {"member": "amorphous SiO₂ with 4.1 OH per nm²; site 1; (*O)₃SiF; bond to *O (a back bond)", "note": "Its own record lists a doubt. It counts from a form of the surface 0.24 eV below the prepared one. It's to the lowest product found. The path's own is -0.70 eV in r²SCAN+rVV10. ", "r²SCAN+rVV10": -0.83, "CCSD(T) on a cluster": -0.73, "HSE06-D3(BJ)": -0.86, "rev-vdW-DF2": -0.82, "RPBE": -0.84, "ωB97M-V": -0.8}, {"member": "amorphous SiO₂ with 4.1 OH per nm²; site 3; (*O)₃SiF; bond to *O (a back bond)", "note": "Its own record lists a doubt. It's to the lowest product found, which is at another bond or site than the path. The path's own is -0.56 eV in r²SCAN+rVV10.", "r²SCAN+rVV10": -1.1, "CCSD(T) on a cluster": -1.0, "HSE06-D3(BJ)": -1.08, "rev-vdW-DF2": -1.02, "RPBE": -0.79, "ωB97M-V": -1.08}, {"member": "α-cristobalite SiO₂(101) with 4.9 single silanols per nm²; site 1; (*O)₃SiF; bond to *O (a back bond)", "note": "It's to the lowest product found, which is at another bond or site than the path. The path's own is +0.76 eV in r²SCAN+rVV10.", "r²SCAN+rVV10": 0.08, "CCSD(T) on a cluster": 0.21, "HSE06-D3(BJ)": 0.11, "rev-vdW-DF2": 0.13, "RPBE": 0.55, "ωB97M-V": 0.1}, {"member": "β-Si₃N₄(0001) with 6.0 NH₂ and 6.0 NH per nm²; site 1; (*N)₂(*NH)SiF; bond to *N (a back bond)", "note": "Its own record lists a doubt. In its adsorbed complex a proton is shared or has passed to a base. It's to the lowest product found, which is at another bond or site than the path. The path's own is +1.22 eV in r²SCAN+rVV10. ", "r²SCAN+rVV10": 0.26, "HSE06-D3(BJ)": 0.33, "RPBE": 0.72, "ωB97M-V": 0.33}]}]}